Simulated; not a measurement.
{"formula": "KFeRhS3", "space_group": "P2_1/m", "property": "orbital make-up of the electronic states", "method": {"name": "r²SCAN, with Löwdin's projections of the states", "program": "our DFT code", "known_error": "In our tests on 61 crystals, our DFT code and VASP agreed within 0.05 eV on a centre and 1 point on a share nine times in ten, but another choice of orbitals often changes a share by 10 to 60% of itself, and typically moves a centre by 0.1 eV, or by 0.3 for an early metal's d and 0.7 for a metal's p."}, "notes": ["Our DFT code projects the states on free atoms' orbitals, made orthogonal by Löwdin's method, and our own script averages over energy, so counts and shares are approximate.", "A shell's centre is the mean energy of the middle 80% of its filled states, over all its element's atoms, and its marks are the means around their 10% and 90% points. Its count includes its share of the bonds, so a formally empty shell has one too.", "Energies are from the valence-band top, and states are counted down to −12 eV, or −17 for K 3p and S 3p. A shell may have gaps between its marks, so its centre is a mean and needn't be a level. Weight in a distant band can pull a mark far out, and the centre too.", "The shares of the highest filled and the lowest empty state are means over any states that are degenerate with them. Those within 0.3 eV can differ, since a flatter band nearby can outweigh that state.", "The rest of the states lies in shells that aren't named, such as most elements' outer s, or in no orbital, as between the atoms. Most metals' empty p shells aren't projected on, so their neighbours' counts and shares take in part of that weight.", "The remaining notes are on the crystal's structure and ground state.", "r²SCAN's large moments can open a gap in a chalcogenide or pnictide of Fe, Co or Ni that is really a metal, as FeSe is, though a real gap may also be over twice as wide.", "r²SCAN can choose the wrong magnetic order, or give one to a crystal that really has none."], "caution": "The crystal's structure or ground state is in some doubt; see the notes after the results.", "values": {"filled_shells": {"K 3p": {"electrons_per_atom": 6.0, "centre_eV": -14.53, "lower_mark_eV": -14.8, "upper_mark_eV": -14.1}, "Fe 3d": {"electrons_per_atom": 6.5, "centre_eV": -3.46, "lower_mark_eV": -5.6, "upper_mark_eV": -1.0}, "Rh 4d": {"electrons_per_atom": 7.8, "centre_eV": -3.06, "lower_mark_eV": -5.6, "upper_mark_eV": -1.2}, "S 3p": {"electrons_per_atom": 4.7, "centre_eV": -3.96, "lower_mark_eV": -6.0, "upper_mark_eV": -1.3}}, "shares_within_0.3_eV_of_the_valence_band_top_percent": {"Fe 3d": 52, "S 3p": 29, "Rh 4d": 11, "the rest": 9}, "shares_within_0.3_eV_of_the_conduction_band_bottom_percent": {"Fe 3d": 59, "S 3p": 20, "Rh 4d": 13, "the rest": 8}, "shares_of_the_highest_filled_state_percent": {"Fe 3d": 51, "S 3p": 31, "Rh 4d": 10, "the rest": 9}, "shares_of_the_lowest_empty_state_percent": {"Fe 3d": 36, "Rh 4d": 27, "S 3p": 25, "the rest": 12}}, "structure": {"cell": {"a": 8.055, "b": 3.668, "c": 9.109, "beta": 112.89}, "sites": [["K", "2e", 0.2241, 0.25, 0.2419], ["Fe", "2e", 0.0917, 0.25, 0.5999], ["Rh", "2e", 0.67, 0.25, 0.1509], ["S", "2e", 0.132, 0.25, 0.8593], ["S", "2e", 0.5293, 0.25, 0.8704], ["S", "2e", 0.7722, 0.25, 0.4491]], "relaxed_in": "r²SCAN", "starting_structure": "a calculated one from the Alexandria database"}, "ground_state": {"method": "r²SCAN", "program": "our DFT code", "energy_above_hull_meV_per_atom": 35, "magnetic_order": "antiferromagnetic"}, "notes_on_the_results": {"notes": ["The highest energy at which K 3p holds most of the states is −14.26 eV, with no empty range between that and the next filled states.", "The remaining notes are on the crystal's structure and ground state.", "In its magnetic order, a distortion strains the crystal by up to 1.5% and shifts atoms by up to 0.10 Å, which is averaged out in the structure that is given."]}, "run_times": {"this_property": ["Our DFT code, r²SCAN single point with density of states (24 atoms, 4×4×4 k-mesh, 448-point k-mesh for the density of states, spin-polarised): 4.2 min on 16 vCPUs (Intel Xeon)."]}}